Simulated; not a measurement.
{"formula": "AgBi2TeS3", "space_group": "R-3m", "property": "optical response and colour of a metal", "method": {"name": "r²SCAN+rVV10", "program": "dft", "known_error": "In our tests on 21 metals, its reflectance near 633 nm missed the measured one by 4 percentage points in the median, but by 19 to 28 in copper, TiN and AuAl₂, and in an earlier test by 38 in VN."}, "notes": ["The spectrum is that of independent particles, without local fields or spin–orbit coupling. The free electrons' damping isn't calculated, but taken as 0.1 eV. The transitions between bands are smeared by 0.1 eV, and their lifetimes, which would smooth peaks and dips, are left out.", "A reflectance is a flat surface's at normal incidence, and the colour is that of its mirror reflection in daylight. They and ε are means over polarisations. The film is free-standing and has that mean ε, and the sunlight is AM1.5G. The sphere is far smaller than the wavelength, and a value for a range is a mean over photon energy.", "The lowest plasmon is taken as the first energy at which ε₁ rises through zero with an ε₂ under 2, or under 5 if that zero is sharp. The strongest peak of energy loss can lie far higher. Over 8 eV ε₁ often grazes zero, so the plasmon can be many eV wide, and another zero could have counted. Its energy hasn't been tested against measurement."], "structure": {"cell": {"a": 8.098, "c": 20.146}, "sites": [["Ag", "6c", 0, 0, 0.4105], ["Bi", "3a", 0, 0, 0], ["Bi", "9d", 0.5, 0, 0.5], ["Te", "6c", 0, 0, 0.2665], ["S", "18h", 0.1579, 0.8421, 0.0877]], "relaxed_in": "r²SCAN+rVV10", "starting_structure": "a calculated one from the Alexandria database"}, "values": {"unscreened_plasma_energy_of_free_electrons_eV": 1.56, "polarisation_of_plasmon_and_onset": "none, as they are those of the mean ε", "lowest_plasmon_eV": 15.94, "interband_onset_eV": null, "reflectance_percent": {"450 nm": 42, "550 nm": 39, "633 nm": 34, "650 nm": 33}, "permittivity_at_633_nm": {"ε1": 13, "ε2": 4.0}, "interband_ε2": {"0.5 eV": 22, "0.75 eV": 9.2, "1 eV": 4.2, "1.25 eV": 4.8, "1.5 eV": 3.9, "2 eV": 4.1, "3 eV": 16, "5 eV": 9.7}, "colour_CIELAB": {"L*": 68, "a*": -2, "b*": -4, "C*": 5}, "sunlight_absorbed_by_an_opaque_piece_percent": 64, "daylight_through_a_10_nm_film_percent": 39, "width_of_hyperbolic_range_eV": 0.0, "absorption_of_a_small_sphere_in_water_um2_per_um3": {"400 to 700 nm": 6.2, "700 to 1350 nm": 3.7}, "mean_interband_ε2_from_800_to_2500_nm": 7.6}, "ground_state": {"method": "r²SCAN+rVV10", "program": "dft", "energy_above_hull_meV_per_atom": 110, "magnetic_order": "none"}, "notes_on_the_results": {"notes": ["The free electrons' plasma energy is 1.56 eV (1.6 across c and 1.5 along c). The mean ε₁ first rises through zero at 0.76 eV, but with an ε₂ of 9.2 that is too damped to count as a plasmon. The lowest zero that is sharp, or has little loss, is the plasmon at 15.94 eV.", "Up to 8 eV, the mean ε₂ of the transitions between bands has a local peak of 18 at 3.3 eV. It is already over 1 at 0.3 eV, the lowest energy that is looked at, so no onset is given. A clear window, in which it stays under 1 just above the plasmon, is looked for only where the plasmon lies under 5 eV.", "Between 0.5 and 5 eV, a small sphere of it in water absorbs with its most prominent peak at 0.84 eV, where its cross-section for each volume is 9.0 μm² per μm³ and ε is −0.73 + 6.5i for the polarisation that absorbs most. By 5 eV that cross-section has risen further, to 56. The sphere's plasmon needs ε₁ near −3.5 and a small ε₂.", "From 7.06 eV to 7.73 eV, ε₁ is negative for one polarisation and positive for another, and that is the widest of several such stretches. But to count as hyperbolic it has to be larger in size than ε₂ in both, and no such range is 0.05 eV wide. Within that stretch it comes nearest at 7.40 eV, where ε is 0.52 + 3.8i across c and −0.92 + 3.7i along c."]}, "run_times": {"this_property": ["r²SCAN+rVV10 single point with independent-particle optics (14 atoms, 196 k-points, 188 bands, k·p interpolation between the k-points): 40 s on 16 vCPUs (AMD EPYC)."]}}